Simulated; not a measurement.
{"formula": "Rb5GeP3", "space_group": "Pnma", "property": "surface energy and band edges", "of": {"face": "(0 0 1)", "termination": "Rb, with P at 0.36 Å beneath it as cut"}, "method": {"name": "r²SCAN+rVV10 on a slab, with HSE06 for the band edges that are marked so", "program": "dft", "known_error": "In our tests on ten faces, ionisation energies were on average 0.4 eV off in HSE06 and 0.8 in r²SCAN, and up to 1.1 and 1.7 too low (MgO), and seven faces' affinities 0.3 and 0.4 eV off on average, and up to 0.9 and 1.2; the surface energy is untested."}, "notes": ["The cut breaks 10.4 Rb–P (3.36 to 3.82 Å) bonds per nm², besides 15.7 Rb–Rb (3.49 to 4.45 Å) and 5.2 Rb–P (3.97 to 4.02 Å) contacts, for the two new faces together.", "The slab is bare and stoichiometric. A learned potential (PET-OMat) chose its cut and starting positions, from which r²SCAN+rVV10 relaxed it, with its middle held. A reconstruction may have been missed."], "caution": "The crystal's structure or ground state is in some doubt; see the notes after the results.", "structure": {"cell": {"a": 13.851, "b": 5.534, "c": 15.164}, "sites": [["Rb", "4c", 0.0539, 0.25, 0.1529], ["Rb", "4c", 0.066, 0.25, 0.4459], ["Rb", "4c", 0.1167, 0.25, 0.6828], ["Rb", "4c", 0.2807, 0.25, 0.287], ["Rb", "4c", 0.3553, 0.25, 0.5455], ["Ge", "4c", 0.2614, 0.25, 0.9261], ["P", "4c", 0.1, 0.25, 0.9057], ["P", "4c", 0.3135, 0.25, 0.0672], ["P", "4c", 0.3665, 0.25, 0.8107]], "relaxed_in": "r²SCAN+rVV10", "starting_structure": "a measured one from the Crystallography Open Database", "slab": {"atoms": 72, "thickness_A": 30.3, "surface_cell": {"a": 5.53, "b": 13.85, "gamma": 90.0}}}, "values": {"surface_energy_J_per_m2": 0.26, "ionisation_energy_eV": 2.14, "electron_affinity_eV": 1.17, "ionisation_energy_hse06_eV": 2.36, "electron_affinity_hse06_eV": 0.91, "gap_at_face_eV": 0.98, "tensile_surface_stress_averaged_over_directions_N_per_m": 0.4, "outer_atoms_move_out_from_slab_middle_A": {"Rb": 0.34}}, "ground_state": {"method": "r²SCAN+rVV10", "program": "dft", "energy_above_hull_meV_per_atom": 0, "magnetic_order": "none"}, "notes_on_the_results": {"notes": ["The remaining notes are on the crystal's structure and ground state.", "At its size, the gap in r²SCAN+rVV10 is typically 20 to 40% too narrow, by our tests, and can be under half the real one."]}, "run_times": {"this_property": ["The learned potential PET-OMat, first guess at the structure, which DFT may not use (36 atoms): 15 s on 4 vCPUs (AMD EPYC).", "The learned potential PET-OMat, screening and relaxations of candidate slabs, 4 runs: from 94 s (at most 128 atoms, 1 face) to 11 min (at most 128 atoms, 12 faces) on 16 vCPUs (AMD EPYC), summing to 22 min.", "r²SCAN+rVV10 relaxation in a fixed cell, 8 runs (cell with vacuum): from 30 s (36 atoms, 6 k-points, 7 steps) to 2.3 min (108 atoms, 8 k-points, 5 steps) on 16 vCPUs, summing to 9.9 min.", "r²SCAN+rVV10 single point, 15 runs: from 12 s (36 atoms, 6 k-points, cell with vacuum) to 1.9 min (72 atoms, 18 k-points, cell with vacuum) on 16 vCPUs, summing to 11 min.", "r²SCAN+rVV10 single point (36 atoms, 3 k-points, cell with vacuum): 32 s on 4 vCPUs (Intel Xeon).", "r²SCAN+rVV10 single point with band energies, 5 runs: from 16 s (36 atoms, 12 k-points, bands at 1 k-point) to 2.9 min (108 atoms, 12 k-points, bands at 13 k-points, cell with vacuum) on 16 vCPUs, summing to 8.3 min.", "r²SCAN+rVV10 single point with band energies (36 atoms, 6 k-points, bands at 1 k-point): 41 s on 4 vCPUs (Intel Xeon).", "HSE06 single point with band energies (36 atoms, 4 k-points, bands at 2 k-points): 46 s on 32 vCPUs (Intel Xeon).", "HSE06 single point, 4 runs (cell with vacuum): from 43 s (36 atoms, 3 k-points) to 2.4 min (72 atoms, 3 k-points) on 16 vCPUs, summing to 6.7 min.", "Together these used 16 vCPU-hours.", "These runs were for 4 cuts of its faces together."]}}